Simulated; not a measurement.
{"material": "amorphous As₄₉Te₅₁", "nominal_atomic_percent": {"As": 49.0, "Te": 51.0}, "how_its_cells_were_made": "A learned potential (a NEP) cooled 6 melts of about 100 atoms (starting temperature 1200 K) at 0.7 K/ps, under 0.3 GPa, and another, PET-MAD, annealed them. VASP, in r²SCAN+rVV10 without spin, then relaxed each glass's atoms and volume at 0 K. The melts were cooled under a load, which was chosen to bring six trial glasses near their measured densities. So fast a quench leaves more disorder than a real glass has, and the composition may really crystallise or unmix.", "cell": "Number 3 of 6. One cell's values scatter about the glass's.", "atoms_in_the_cell": {"As": 48, "Te": 50}, "structure": {"method": "A learned potential's quench, last relaxed in r²SCAN+rVV10 by our DFT code.", "cubic_cell_side_angstrom": 14.486, "positions_angstrom": {"As": [[11.15, 5.82, 11.79], [4.86, 4.3, 2.95], [2.47, 7.03, 4.12], [13.4, 10.5, 5.76], [3.1, 11.67, 12.12], [8.34, 4.8, 0.02], [9.78, 13.69, 0.03], [6.67, 14.48, 13.8], [4.84, 11.47, 8.46], [1.14, 9.99, 0.26], [14.04, 5.77, 0.94], [2.65, 9.33, 12.81], [2.5, 9.39, 4.81], [4.75, 9.03, 5.87], [11.71, 3.99, 10.2], [6.45, 0.73, 8.17], [9.65, 1.58, 9.45], [12.19, 11.09, 13.19], [11.02, 9.83, 6.21], [3.46, 2.42, 9.67], [7.88, 2.92, 1.55], [3.97, 9.13, 8.2], [6.01, 8.22, 9.27], [5.98, 5.43, 14.02], [8.52, 13.08, 10.97], [4.5, 13.74, 0.25], [5.45, 6.46, 1.76], [5.71, 0.21, 11.54], [8.59, 13.97, 8.65], [13.61, 9.07, 13.55], [11.32, 2.0, 2.99], [7.87, 6.6, 2.51], [13.19, 5.59, 8.93], [10.1, 7.61, 8.85], [12.22, 7.49, 10.25], [0.71, 6.28, 5.69], [10.98, 1.93, 7.39], [7.31, 4.38, 3.46], [7.56, 2.85, 8.81], [13.93, 13.55, 8.25], [1.47, 3.83, 10.34], [10.77, 14.16, 6.22], [7.8, 8.24, 4.39], [1.82, 11.46, 10.01], [3.93, 3.91, 7.67], [7.88, 12.31, 13.65], [4.76, 0.68, 2.27], [5.38, 2.77, 1.08]], "Te": [[8.84, 5.9, 10.47], [10.11, 9.52, 12.73], [2.7, 5.92, 8.93], [7.3, 10.95, 7.68], [13.26, 2.37, 11.6], [12.93, 14.08, 4.67], [9.14, 10.53, 10.3], [9.97, 11.68, 4.59], [8.28, 13.97, 2.73], [2.41, 0.32, 8.56], [0.12, 8.5, 7.06], [4.83, 6.4, 5.62], [2.61, 0.85, 5.72], [10.75, 4.46, 2.3], [13.27, 5.59, 3.99], [2.26, 4.28, 12.76], [14.22, 12.86, 10.77], [6.49, 2.83, 11.26], [6.83, 12.42, 5.14], [6.98, 11.68, 1.58], [1.79, 3.48, 6.17], [11.41, 11.9, 1.1], [11.49, 12.62, 8.23], [1.01, 9.03, 10.67], [4.05, 12.5, 4.68], [9.18, 9.65, 2.56], [0.33, 6.34, 12.79], [7.0, 6.5, 7.56], [6.81, 7.72, 12.88], [5.34, 9.49, 14.44], [13.43, 1.67, 8.26], [7.36, 1.03, 5.65], [5.47, 11.19, 11.03], [4.67, 6.66, 10.94], [10.46, 7.74, 4.54], [13.36, 2.49, 4.57], [8.68, 3.57, 5.56], [12.34, 7.77, 0.97], [13.99, 10.27, 3.27], [3.45, 0.82, 12.82], [9.09, 3.0, 12.68], [0.73, 12.62, 14.48], [2.23, 1.33, 2.45], [11.19, 5.85, 7.17], [12.63, 1.18, 0.79], [10.74, 14.03, 11.97], [0.93, 13.06, 2.75], [12.03, 3.55, 13.97], [3.89, 10.41, 2.81], [1.92, 6.9, 1.51]]}}, "density": {"method": "The volume that VASP's r²SCAN+rVV10 gave after the learned potential's quench.", "known_error": "It was about 4% under the measured density in 32 chalcogenide glasses and films.", "g_per_cm3": 5.45}, "thermal_conductivity": {"method": "Calculated by the harmonic theory of Allen and Feldman, in r²SCAN+rVV10 without spin, by our plane-wave PAW DFT code. That relaxed the cell's atoms again at its volume, to 0.003 eV/Å, and found its force constants by perturbation theory, at 300 eV and Γ. They were interpolated to 4×4×4 wavevectors. The long-ranged forces of the Born charges are left out in this cell, where the filled and empty levels at that k-point, which may be a defect's, lie within 0.5 eV, and the levels there are smeared by 0.05 eV. A mode's diffusivity sums its couplings to the others by the heat flux, and we gave that sum's delta function a Gaussian's standard deviation of 0.32 meV, which is four spacings of the lower half of the modes. The modes have Bose–Einstein statistics, and the structure is frozen at every temperature. Anharmonicity, the long free paths of sound waves, any electrons' heat and a film's interfaces are left out.", "known_error": "It usually reads low, and it failed its check on changes. For about 35 chalcogenide glasses and films at room temperature, it gave a median of about 0.75 of the measured value, and 0.6 to 1.15 for eight in ten. Most bulk selenides read about 0.7, as did Ge₂Sb₂Te₅, the best-measured film, while one laboratory's films and two Te-rich glasses mostly read high. It followed the changes among bulk Ge–Ga–Se glasses, but among like tellurides it did worse than assuming none. Other temperatures are unchecked, and many such glasses soften or crystallise below 600 K.", "cautions": ["Some of these results are doubtful; see the notes after them."], "at_300_k_w_per_m_k": 0.15, "along_x_y_and_z_at_300_k_w_per_m_k": [0.135, 0.154, 0.16], "by_temperature_w_per_m_k": {"100 K": 0.14, "150 K": 0.146, "200 K": 0.148, "250 K": 0.149, "300 K": 0.15, "400 K": 0.15, "500 K": 0.151, "600 K": 0.151}, "notes_on_the_results": {"cautions": ["In this cell, some interpolated modes away from Γ are imaginary, and are left out."]}}, "run_times": ["r²SCAN+rVV10 relaxation, perturbation theory and Allen–Feldman sums in our DFT code (98 atoms): 1,297 s on 16 vCPUs (AMD EPYC)."]}